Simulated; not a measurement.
{"formula": "BaCo3(P2O7)2", "space_group": "P2_1/c", "property": "orbital make-up of the electronic states", "method": {"name": "r²SCAN+U (U = 2.3 eV on Co), with Löwdin's projections of the states", "program": "our DFT code", "known_error": "In our tests on eleven compounds of Cr to Ni, VASP's U, which acts on other orbitals than our DFT code's, gave the d states 1 to 9 points more of the valence edge, in one made the lowest empty state another band's, and moved the d states' centre up by up to 0.4 eV and the anion's p down by up to 0.6 in the five where those were compared, while another choice of orbitals often changes a share by 10 to 60% of itself."}, "notes": ["Our DFT code projects the states on free atoms' orbitals, made orthogonal by Löwdin's method, and our own script averages over energy, so counts and shares are approximate.", "A shell's centre is the mean energy of the middle 80% of its filled states, over all its element's atoms, and its marks are the means around their 10% and 90% points. Its count includes its share of the bonds, so a formally empty shell has one too.", "What a shell has below the lowest energy that is counted, as in the 2s bands of N, O and F, is left out, so its count can be short.", "Energies are from the valence-band top, and states are counted down to −12 eV, or −17 for Ba 5p. A shell may have gaps between its marks, so its centre is a mean and needn't be a level. Weight in a distant band can pull a mark far out, and the centre too.", "The U lowers the filled states of the shell that it acts on and raises the empty ones, so these figures depend on its size.", "The shares of the highest filled and the lowest empty state are means over any states that are degenerate with them. Those within 0.3 eV can differ, since a flatter band nearby can outweigh that state.", "The rest of the states lies in shells that aren't named, such as most elements' outer s, or in no orbital, as between the atoms. Most metals' empty p shells aren't projected on, so their neighbours' counts and shares take in part of that weight.", "The empty d shell of Ba is projected on for the shares, and not for the counts.", "The d shell of Ba is wide enough to take in part of the neighbours' states, so its weight in the filled states can be too high.", "These states are calculated without spin–orbit coupling, which would split Ba 5p.", "The remaining notes are on the crystal's structure and ground state.", "In our tests on oxides, the gap in r²SCAN with a U missed measured ones by 0.5 eV on average, and was about as often too wide as too narrow.", "r²SCAN+U can choose the wrong magnetic order, or give one to a crystal that really has none."], "caution": "The crystal's structure or ground state is in some doubt; see the notes after the results.", "values": {"filled_shells": {"Ba 5p": {"electrons_per_atom": 6.0, "centre_eV": -10.7, "lower_mark_eV": -10.9, "upper_mark_eV": -9.0}, "Co 3d": {"electrons_per_atom": 7.2, "centre_eV": -2.31, "lower_mark_eV": -5.2, "upper_mark_eV": -0.3}, "P 3p": {"electrons_per_atom": 1.1, "centre_eV": -6.0, "lower_mark_eV": -9.5, "upper_mark_eV": -2.8}, "O 2p": {"electrons_per_atom": 5.1, "centre_eV": -3.66, "lower_mark_eV": -7.4, "upper_mark_eV": -1.2}}, "shares_within_0.3_eV_of_the_valence_band_top_percent": {"Co 3d": 72, "O 2p": 26, "the rest": 1}, "shares_within_0.3_eV_of_the_conduction_band_bottom_percent": {"Co 3d": 95, "O 2p": 3, "P 3p": 1, "the rest": 1}, "shares_of_the_highest_filled_state_percent": {"Co 3d": 65, "O 2p": 34, "the rest": 1}, "shares_of_the_lowest_empty_state_percent": {"Co 3d": 96, "O 2p": 2, "P 3p": 1, "the rest": 1}}, "structure": {"cell": {"a": 7.598, "b": 7.847, "c": 9.68, "beta": 112.83}, "sites": [["Ba", "2a", 0, 0, 0], ["Co", "2b", 0.5, 0, 0], ["Co", "4e", 0.3158, 0.123, 0.4739], ["P", "4e", 0.1103, 0.0478, 0.6991], ["P", "4e", 0.3996, 0.703, 0.1964], ["O", "4e", 0.0897, 0.5076, 0.8105], ["O", "4e", 0.1265, 0.165, 0.5812], ["O", "4e", 0.1926, 0.6358, 0.1792], ["O", "4e", 0.2343, 0.1106, 0.8586], ["O", "4e", 0.361, 0.6268, 0.6176], ["O", "4e", 0.4784, 0.5765, 0.1149], ["O", "4e", 0.49, 0.2078, 0.134]], "relaxed_in": "r²SCAN+U (U = 2.3 eV on Co)", "starting_structure": "a measured one from the Crystallography Open Database"}, "ground_state": {"method": "r²SCAN+U", "program": "our DFT code", "energy_above_hull_meV_per_atom": 0, "magnetic_order": "antiferromagnetic"}, "notes_on_the_results": {"notes": ["The highest energy at which Ba 5p holds most of the states is −10.61 eV, with no empty range between that and the next filled states.", "The remaining notes are on the crystal's structure and ground state.", "The electrons with a U may settle in several states, and this is the lowest that a search found in this cell."]}, "run_times": {"this_property": ["Our DFT code, r²SCAN+U single point with density of states, 2 runs (44 atoms, 48 k-points, 392-point k-mesh for the density of states, spin-polarised): 6.8 to 7.6 min each on 16 vCPUs (AMD EPYC).", "Of these, the runs added for the analysis of the shells (methods run: r²SCAN+U) used 1.8 vCPU-hours.", "Of these, the runs added for the analysis of the band edges (methods run: r²SCAN+U) used 2.0 vCPU-hours.", "A calculation may also rest on runs that weren't added for it."]}}